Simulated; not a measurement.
{"formula": "BaMgBiF", "space_group": "P4/nmm", "property": "point defect", "of": {"defect": "C on Bi's site"}, "method": {"name": "HSE06 supercell at one k-point, with the atoms held where r²SCAN+rVV10 left them after a search in PBEsol, and corrected for its size", "program": "VASP 6.6.1, with our DFT code for the band gap and the permittivities, and pydefect 0.10.1 for the correction"}, "notes": ["Charges from +1 to −1 were calculated, in a supercell of 48 atoms whose images lie 10.4 Å apart. There, at one mean-value k-point, away from Γ, VASP relaxed nine defect structures with PBEsol, and then, with r²SCAN+rVV10, the best at each charge that the defect held. A relaxation stops, often at its first step in the second functional, once it is predicted to gain under 4 meV more in the first or 8 meV in the second, and that gain is counted. One that runs out of steps may have up to 50 meV left. The size correction (after Kumagai and Oba) uses a static permittivity of 14.4 to 15.7 by axis.", "Only the nearest neighbours are listed, so longer bonds may be left out.", "The remaining notes are on the crystal's structure and ground state.", "Without spin–orbit coupling, the gap in r²SCAN+rVV10 of a compound of Pb, Bi or Po can be far wider than the real one, as it is in PbTe and Bi₂Te₃.", "With spin–orbit coupling a gap in r²SCAN+rVV10 is usually too narrow, so it needn't be nearer the real one than the gap without."], "values": {"host_band_gap_eV": 1.5, "stable_charges": [0, -1], "transition_levels": [{"charges": "0/-1", "above_valence_band_eV": 0.71, "below_conduction_band_eV": 0.79}]}, "structure": {"origin_choice": 2, "cell": {"a": 4.656, "c": 9.748}, "sites": [["Ba", "2c", 0.25, 0.25, 0.3655], ["Mg", "2a", 0.75, 0.25, 0], ["Bi", "2c", 0.25, 0.25, 0.8156], ["F", "2b", 0.75, 0.25, 0.5]], "relaxed_in": "r²SCAN+rVV10", "starting_structure": "a calculated one, made by putting other elements into a structure from the Materials Project or the Crystallography Open Database and relaxing it with the learned potential PET-OMat"}, "ground_state": {"method": "r²SCAN+rVV10", "program": "our DFT code", "energy_above_hull_meV_per_atom": 0, "magnetic_order": "none"}, "notes_on_the_results": {"notes": ["VASP then ran HSE06 on two of the defect's structures and on the perfect cell, with the atoms held. Those are the states that were stable in r²SCAN or might become so, and the hybrid hasn't tested any other charge. The valence-band top is the perfect cell's highest level, moved by r²SCAN's step from its k-point to the true top, and the gap of 1.5 eV is HSE06's by our DFT code. These values leave out spin–orbit coupling, which narrows the ground state's gap by 0.56 eV.", "As the Fermi level rises through the gap, the defect's charge goes from 0 to −1. (0/−1) lies 0.71 eV above the valence-band top and 0.79 eV below the conduction-band bottom. No positive state was found to be stable in the gap.", "Counting from the valence-band top, the study from r²SCAN+rVV10's energies, in the same gap, has (0/−1) at 0.69 eV.", "At a charge of −1, it has 4 Mg at 2.17 Å, where Bi had 4 Mg at 2.94 Å and 4 Ba at 3.74 Å (of which 4 Ba are now 4.21 to 4.23 Å away), and lies 0.9 Å off the site. At a charge of 0, with one unpaired electron and 66% of the atoms' spin on one C, it has 4 Mg at 2.20 Å, where Bi had 4 Mg at 2.94 Å and 4 Ba at 3.74 Å (of which 4 Ba are now 4.35 Å away), and lies 1.1 Å off the site."], "on_the_method": {"known_error": "Only two deep acceptors' levels were checked, which were 0.06 and 0.13 eV deeper than measured."}}, "run_times": {"this_property": ["Our DFT code, r²SCAN single point, 2 runs (8 atoms): 9 s (75 k-points) and 16 s (192 k-points) on 4 vCPUs (AMD EPYC).", "Our DFT code, r²SCAN single point with band energies, 2 runs (8 atoms, 75 k-points): 7 s (bands at 3 k-points) and 25 s (bands at 58 k-points) on 4 vCPUs (AMD EPYC).", "Our DFT code, HSE06 single point (8 atoms, 64 k-points): 24 s on 16 vCPUs (AMD EPYC).", "Our DFT code, r²SCAN single point with band energies (8 atoms, 147 k-points, bands at 4 k-points): 11 s on 4 vCPUs (AMD EPYC).", "Our DFT code, r²SCAN DFPT Γ-point phonons, permittivity and Born charges with their ground state (8 atoms, 100 k-points, 500-point k-mesh for the density and further k-points of its own for the field's response): 59 s on 16 vCPUs (AMD EPYC).", "pydefect, finite-size charge corrections, 10 runs: 2 to 3 s each on 4 vCPUs, summing to 21 s.", "Its runs, timed or not, include those on the perfect crystal, and the semilocal search for the defect's structures."]}}